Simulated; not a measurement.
{"formula": "Na2(SH)(SeH)", "space_group": "Pmc2_1", "property": "effective masses", "method": {"name": "r²SCAN without spin–orbit coupling or phonons, as the bare bands' conductivity masses, averaged over each edge's carriers at 300 K", "program": "The DFT code and BoltzTraP2 26.3.1", "known_error": "In our tests against HSE06 with spin–orbit coupling, r²SCAN's mean masses were 8% off for the electrons of 12 semiconductors and 13% off for the holes of nine, which were mostly too light."}, "notes": ["A carrier's mass is the harmonic mean over directions.", "The distance to the next band is the least at one k-point, among the states within 0.1 eV of the edge.", "Values are capped at 50 mₑ. A heavier mass is only rough, and the interpolation's noise can make it far too light.", "Coordinates of k are in the reciprocal axes of the conventional cell.", "The remaining notes are on the crystal's structure and ground state.", "The gap in r²SCAN is typically 20 to 30% too narrow, by our tests."], "values": {"electron_mass_mₑ": 0.43, "electron_masses_by_direction_mₑ": {"along b": 0.37, "along a": 0.45, "along c": 0.48}, "electron_density_of_states_mass_mₑ": 0.42, "effective_density_of_conduction_states_at_300_K_per_cm3": 6.8e+18, "conduction_bottom_at": "Γ", "distance_to_the_next_conduction_band_eV": 0.77, "hole_mass_mₑ": 1.6, "hole_masses_by_direction_mₑ": {"along c": 0.6, "along b": 4.9, "along a": "over 50"}, "hole_density_of_states_mass_mₑ": 3.9, "effective_density_of_valence_states_at_300_K_per_cm3": 1.9e+20, "valence_top_at": "zone-boundary point k = (0.5, 0.5, 0)", "distance_to_the_next_valence_band_eV": 0.2}, "structure": {"cell": {"a": 7.401, "b": 4.289, "c": 8.915}, "sites": [["Na", "4c", 0.2557, 0.005, 0], ["H", "2a", 0, 0.3744, 0.2532], ["H", "2b", 0.5, 0.4928, 0.3361], ["Se", "2a", 0, 0.0322, 0.2497], ["S", "2b", 0.5, 0.4951, 0.487]], "relaxed_in": "r²SCAN", "starting_structure": "a calculated one, made by putting other elements into a structure from the Materials Project or the Crystallography Open Database and relaxing it with the learned potential PET-OMat"}, "ground_state": {"method": "r²SCAN", "program": "dft", "energy_above_hull_meV_per_atom": 7, "magnetic_order": "none"}, "notes_on_the_results": {"notes": ["Holes, whose edge lies at the zone-boundary point k = (0.5, 0.5, 0): 0.60 mₑ along c, 4.93 along b and 290 along a, with a harmonic mean of 1.61. Their density-of-states mass, with all bands and valleys, is 3.91 mₑ. At the edge's own wavevector, the next band lies 0.35 eV lower. Among the states within 0.1 eV of the edge, that vertical distance falls to about 0.20 eV."]}, "run_times": {"this_property": ["r²SCAN single point with band energies, 2 runs (12 atoms, 32 k-points): 19 s (bands at 14 k-points) and 27 s (bands at 45 k-points) on 4 vCPUs (Intel Xeon).", "r²SCAN single point with band energies, 4 runs (12 atoms, 32 k-points): from 11 s (bands at 248 k-points) to 24 s (bands at 251 k-points) on 16 vCPUs, summing to 69 s.", "BoltzTraP2, band interpolation and Boltzmann transport (12 atoms, 6 bands, 518 irreducible k-points): 22 s on 4 vCPUs (AMD EPYC).", "Together these used 23 vCPU-minutes."]}}